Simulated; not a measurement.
{"formula": "FeNiGa", "space_group": "P3m1", "property": "orbital make-up of the electronic states", "method": {"name": "r²SCAN, with Löwdin's projections of the states", "program": "our DFT code", "known_error": "In our tests on 61 crystals, our DFT code and VASP agreed within 0.05 eV on a centre and 1 point on a share nine times in ten, but another choice of orbitals often changes a share by 10 to 60% of itself, and typically moves a centre by 0.1 eV, or by 0.3 for an early metal's d and 0.7 for a metal's p."}, "notes": ["Our DFT code projects the states on free atoms' orbitals, made orthogonal by Löwdin's method, and our own script averages over energy, so counts and shares are approximate.", "A shell's centre is the mean energy of the middle 80% of its filled states, over all its element's atoms, and its marks are the means around their 10% and 90% points. Its count includes its share of the bonds, so a formally empty shell has one too.", "Energies are from the Fermi level, and states are counted down to −12 eV, or −17 for Ga 4s and Ga 4p. A shell may have gaps between its marks, so its centre is a mean and needn't be a level. Weight in a distant band can pull a mark far out, and the centre too.", "Densities of states are of both spins, and are converged to about 5%, except beside narrow peaks and in dips. Those at the Fermi level are averaged over about 0.1 eV, so beside a steep edge they take in its tail.", "The rest of the states lies in shells that aren't named, such as most elements' outer s, or in no orbital, as between the atoms. Most metals' empty p shells aren't projected on, so their neighbours' counts and shares take in part of that weight.", "The remaining notes are on the crystal's structure and ground state.", "r²SCAN puts the magnetic metals Cr, Fe and Co too low in energy beside many of their compounds, so one that has been made can seem unstable, most of all where that element is among its competing phases.", "r²SCAN can give a metal moments that are too large, or that the real one lacks, and can choose the wrong order."], "caution": "The crystal's structure or ground state is in some doubt; see the notes after the results.", "structure": {"cell": {"a": 4.049, "c": 5.023}, "sites": [["Fe", "1a", 0, 0, 0], ["Fe", "1b", "1/3", "2/3", 0.1626], ["Ni", "1a", 0, 0, 0.4982], ["Ni", "1c", "2/3", "1/3", 0.8181], ["Ga", "1b", "1/3", "2/3", 0.6741], ["Ga", "1c", "2/3", "1/3", 0.3125]], "relaxed_in": "r²SCAN", "starting_structure": "a calculated one from the Alexandria database"}, "values": {"filled_shells": {"Fe 3d": {"electrons_per_atom": 6.8, "centre_eV": -2.73, "lower_mark_eV": -4.8, "upper_mark_eV": -0.8}, "Ni 3d": {"electrons_per_atom": 8.9, "centre_eV": -2.44, "lower_mark_eV": -4.1, "upper_mark_eV": -1.2}, "Ga 4s": {"electrons_per_atom": 1.2, "centre_eV": -7.74, "lower_mark_eV": -10.4, "upper_mark_eV": -3.5}, "Ga 4p": {"electrons_per_atom": 2.6, "centre_eV": -4.29, "lower_mark_eV": -8.2, "upper_mark_eV": -1.3}}, "states_at_the_fermi_level_per_eV_per_atom": 0.49, "mean_states_per_eV_per_atom_in_ranges_from_the_fermi_level": {"−1.5 to 0 eV": 0.73, "−0.3 to 0 eV": 0.4, "0 to 0.3 eV": 0.54, "0 to 1.5 eV": 0.53}, "shares_at_the_fermi_level_percent": {"Ni 3d": 42, "Fe 3d": 33, "Ga 4p": 15, "Ga 4s": 3, "the rest": 8}, "states_at_the_fermi_level_per_eV_per_atom_of_its_element": {"Fe 3d": 0.48, "Ni 3d": 0.62, "Ga 4s": 0.044, "Ga 4p": 0.22}}, "ground_state": {"method": "r²SCAN", "program": "our DFT code", "energy_above_hull_meV_per_atom": 43, "magnetic_order": "ferromagnetic", "kind_of_order_is_decided_in_this_method": false}, "notes_on_the_results": {"notes": ["Within 1.5 eV of the Fermi level the density of states, per eV and atom and averaged over about 0.1 eV, is highest (1.17) at the lower end of that range. Within 1.5 eV of the Fermi level it is lowest (0.37) at −0.15 eV.", "The remaining notes are on the crystal's structure and ground state.", "The magnetic order is undecided, since the lowest states are too close to rank with confidence."]}, "run_times": {"this_property": ["Our DFT code, r²SCAN single point with density of states (6 atoms, 700 k-points, 4,693-point k-mesh for the density of states, spin-polarised): 51 s on 16 vCPUs (AMD EPYC)."]}}